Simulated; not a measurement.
{"formula": "BeSiSb2", "space_group": "I-42d", "property": "Seebeck coefficient against doping and temperature", "of": {"carriers": "electrons"}, "method": {"name": "Boltzmann equation at a constant relaxation time, on r²SCAN's bands with spin–orbit coupling and without rVV10", "program": "The DFT code and BoltzTraP2 26.3.1", "known_error": "In our tests on 18 doped crystals with gaps under 1 eV in r²SCAN, it missed 76 measured coefficients by 24 μV/K in the median, and nine in ten by under 100."}, "notes": ["BoltzTraP2 interpolated the bands from 209 k-points that symmetry leaves distinct, and misses further points near the edges by about 2 meV.", "The undoped values hang on the gap, and the coefficient above all on the assumption that electrons and holes have the same relaxation time. At 300 K they hold only for a perfect crystal, since a real one's defects can outnumber so few carriers.", "Each mass is that of one parabolic band with as many electrons and the same conductivity or Seebeck coefficient. Those are of the electrons alone, and count the undoped crystal's own among them.", "The values without an axis are for grains of all orientations side by side.", "While one sign of carrier conducts, the coefficient depends on how the relaxation time changes with energy, and not on its length. The second set of values has scattering in proportion to the density of states, which in doped crystals missed measurements by more, nearly always falling short, and sometimes had the wrong sign.", "Doping only moves the Fermi level in the static crystal's bands, which is crude at 10²¹ per cm³. Phonon drag and polarons are left out, and whether the crystal can be so doped or so heated isn't calculated.", "The remaining notes are on the crystal's structure and ground state.", "Without spin–orbit coupling, a narrow gap in r²SCAN+rVV10 of a compound of Sb, Te, Hg or Tl can be too wide as well as too narrow.", "With spin–orbit coupling a gap in r²SCAN+rVV10 is usually too narrow, so it needn't be nearer the real one than the gap without."], "caution": "Some of these results are doubtful; see the notes after them.", "values": {"net_doping_per_cm3": [1e+18, 1e+19, 1e+20, 1e+21], "seebeck_coefficient_microvolt_per_K": {"300 K": [-419, -229, -88, -33], "600 K": [-339, -332, -164, -70], "900 K": [6, -284, -224, -106]}, "seebeck_coefficient_with_scattering_by_density_of_states_microvolt_per_K": {"300 K": [-355, -170, -43, -8], "600 K": [-224, -255, -93, -20], "900 K": [89, -170, -137, -35]}, "seebeck_coefficient_by_axis_microvolt_per_K": {"a": {"300 K": [-417, -227, -87, -34], "600 K": [-353, -329, -162, -70], "900 K": [-17, -292, -222, -107]}, "c": {"300 K": [-425, -238, -94, -33], "600 K": [-299, -340, -171, -68], "900 K": [59, -264, -230, -104]}}, "conductivity_over_relaxation_time_1e18_per_ohm_m_s": {"300 K": [0.073, 0.72, 6.5, 52], "600 K": [0.089, 0.66, 6.2, 51], "900 K": [0.5, 0.76, 5.9, 51]}, "conductivity_over_relaxation_time_by_axis_1e18_per_ohm_m_s": {"a": {"300 K": [0.084, 0.83, 7.2, 56], "600 K": [0.099, 0.74, 6.8, 56], "900 K": [0.53, 0.84, 6.5, 55]}, "c": {"300 K": [0.051, 0.5, 5.0, 43], "600 K": [0.069, 0.49, 4.8, 42], "900 K": [0.44, 0.61, 4.7, 41]}}, "undoped_seebeck_coefficient_microvolt_per_K": {"300 K": 148, "600 K": 86, "900 K": 61}, "undoped_seebeck_coefficient_with_scattering_by_density_of_states_microvolt_per_K": {"300 K": 298, "600 K": 168, "900 K": 127}, "undoped_seebeck_coefficient_by_axis_microvolt_per_K": {"a": {"300 K": 84, "600 K": 54, "900 K": 39}, "c": {"300 K": 306, "600 K": 162, "900 K": 113}}, "undoped_conductivity_over_relaxation_time_1e18_per_ohm_m_s": {"300 K": 0.00032, "600 K": 0.065, "900 K": 0.51}, "undoped_conductivity_over_relaxation_time_by_axis_1e18_per_ohm_m_s": {"a": {"300 K": 0.00034, "600 K": 0.069, "900 K": 0.53}, "c": {"300 K": 0.00028, "600 K": 0.058, "900 K": 0.46}}, "undoped_carriers_of_each_sign_per_cm3": {"300 K": 1800000000000000.0, "600 K": 4e+17, "900 K": 3.4e+18}, "fermi_level_above_the_conduction_band_bottom_eV": {"300 K": [-0.06, 0.01, 0.12, 0.41], "600 K": [-0.17, -0.06, 0.1, 0.4], "900 K": [-0.22, -0.14, 0.05, 0.38]}, "conductivity_mass_in_electron_masses": {"300 K": [0.39, 0.39, 0.44, 0.54], "600 K": [0.43, 0.43, 0.46, 0.55], "900 K": [0.46, 0.46, 0.48, 0.56]}, "seebeck_mass_in_electron_masses": {"300 K": [0.56, 0.57, 0.67, 1.1], "600 K": [0.66, 0.67, 0.75, 1.2], "900 K": [0.79, 0.79, 0.86, 1.3]}, "highest_power_factor_over_relaxation_time_1e10_W_per_m_K2_s": {"300 K": 6.0, "600 K": 25, "900 K": 57}, "doping_at_that_power_factor_per_cm3": {"300 K": 6e+20, "600 K": 1e+21, "900 K": 1e+21}, "seebeck_coefficient_at_that_power_factor_microvolt_per_K": {"300 K": -43, "600 K": -70, "900 K": -106}, "with_a_coefficient_of_at_least_100_microvolt_per_K": {"highest_power_factor_over_relaxation_time_1e10_W_per_m_K2_s": {"300 K": 5.1, "600 K": 21}, "doping_at_that_power_factor_per_cm3": {"300 K": 8e+19, "600 K": 4e+20}, "seebeck_coefficient_at_that_power_factor_microvolt_per_K": {"300 K": -100, "600 K": -101}}, "gap_of_these_bands_eV": 0.43}, "structure": {"cell": {"a": 5.795, "c": 11.588}, "sites": [["Be", "4a", 0, 0, 0], ["Si", "4b", 0, 0, 0.5], ["Sb", "8d", 0.2283, 0.25, 0.125]], "relaxed_in": "r²SCAN+rVV10", "starting_structure": "a calculated one from the Alexandria database"}, "ground_state": {"method": "r²SCAN+rVV10", "program": "dft", "energy_above_hull_meV_per_atom": 39, "magnetic_order": "none"}, "notes_on_the_results": {"notes": ["The undoped crystal's own electrons and holes change the coefficient by 10 μV/K or more up to 10¹⁸ per cm³ at 600 K and up to 10¹⁹ at 900 K, and the second set's often at heavier doping and lower temperature too. Those values, of which some even have their sign reversed, hang on the gap, and on giving electrons and holes the same relaxation time. r²SCAN usually makes a gap too narrow. HSE06 gives these bands a gap of 0.73 eV.", "The bands have a gap of 0.43 eV, against a gap of 0.61 eV without spin–orbit coupling.", "Within 0.3 eV of their bottom, the conduction bands have minima at a point near k = (0, 0, 0.92) (2 valleys, in one spin–orbit branch) and at a point near k = (0, 0, 0.92) (one valley, in one spin–orbit branch). Here k is in the reciprocal axes of the conventional cell. Valleys with a barrier of under 15 meV between them count as one. Where the coupling parts the spins, a valley that is named for a point may lie beside it.", "The highest power factor is sought among the dopings of 10¹⁷ to 10²¹ per cm³ that give the coefficient the carriers' own sign, and leave the Fermi level within 0.5 eV of the gap. At 600 and 900 K it is still rising at one of those limits. At 300 and 600 K its coefficient is under 100 μV/K in size, so the carriers' own conduction of heat would leave a poor thermoelectric."]}, "run_times": {"this_property": ["r²SCAN single point, 2 runs (8 atoms): 6 s (75 k-points) and 8 s (200 k-points) on 4 vCPUs (AMD EPYC).", "r²SCAN single point with band energies, 3 runs (8 atoms, 147 k-points): from 8 s (bands at 6 k-points) to 13 s (bands at 70 k-points) on 4 vCPUs (AMD EPYC), summing to 29 s.", "r²SCAN+SOC single point with band energies, 4 runs (8 atoms, 5×5×5 k-mesh): from 9 s (bands at 27 k-points) to 23 s (bands at 94 k-points) on 16 vCPUs (AMD EPYC), summing to 62 s.", "BoltzTraP2, band interpolation and Boltzmann transport (8 atoms, 16 bands, 209 irreducible k-points): 10 s on 4 vCPUs (Intel Xeon).", "BoltzTraP2, band interpolation and search for valleys (8 atoms, 16 bands, 209 irreducible k-points): 10 s on 4 vCPUs (Intel Xeon).", "Together these used 21 vCPU-minutes."]}}